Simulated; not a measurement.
{"formula": "Zr6MnGe2", "space_group": "P-62m", "property": "electric field gradients and quadrupole couplings", "method": {"name": "r²SCAN", "program": "dft", "known_error": "In our tests on 74 crystals, none a known magnet or with a U, 83 quadrupole couplings lay typically 10% from the measured ones, but small ones can be far off, and in four salts with nearly degenerate d orbitals Fe's Mössbauer splittings were mostly 1.6 to 3 times too large."}, "notes": ["The gradients are for atoms at rest. Vzz is the tensor's principal value of largest size. A coupling is the size of eQVzz/h, for the isotope's tabulated quadrupole moment Q (Stone, IAEA, INDC(NDS)-0833, 2021). A site's number counts its element's sites in the structure's order.", "The gradients are those of the magnetic state, whose order, uneven filling of the orbitals or slight distortion can give a site a gradient or an asymmetry that the structure's symmetry forbids. Where it makes a site's atoms differ, the largest is given. An NQR line leaves out the hyperfine field of that order, which would split it.", "The remaining notes are on the crystal's structure and ground state.", "r²SCAN can give a metal moments that are too large, or that the real one lacks, and can choose the wrong order."], "caution": "Some of these results are doubtful; see the notes after them.", "structure": {"cell": {"a": 7.475, "c": 3.752}, "sites": [["Zr", "3f", 0.4103, 0, 0], ["Zr", "3g", 0.7502, 0, 0.5], ["Mn", "1a", 0, 0, 0], ["Ge", "2d", "1/3", "2/3", 0.5]], "relaxed_in": "r²SCAN", "starting_structure": "a calculated one from the Open Quantum Materials Database"}, "values": {"sites": {"Zr1": {"Vzz_1e21_V_per_m2": -2.52, "asymmetry": 0.77, "isotope": "91Zr", "quadrupole_coupling_size_MHz": 10.7, "highest_NQR_line_MHz": 2.95}, "Zr2": {"Vzz_1e21_V_per_m2": -0.8, "asymmetry": 0.71, "isotope": "91Zr", "quadrupole_coupling_size_MHz": 3.38, "highest_NQR_line_MHz": 0.939}, "Mn": {"Vzz_1e21_V_per_m2": 2.29, "asymmetry": 0.0, "Vzz_axis": "along c", "isotope": "55Mn", "quadrupole_coupling_size_MHz": 18.3, "highest_NQR_line_MHz": 5.49}, "Ge": {"Vzz_1e21_V_per_m2": 3.98, "asymmetry": 0.0, "isotope": "73Ge", "quadrupole_coupling_size_MHz": 18.9, "highest_NQR_line_MHz": 3.14}}}, "ground_state": {"method": "r²SCAN", "program": "dft", "energy_above_hull_meV_per_atom": 65, "magnetic_order": "ferromagnetic"}, "notes_on_the_results": {"notes": ["By Löwdin's projections, Mn's d orbitals hold 5.76 electrons, and dxy + dx²−y² − (dxz + dyz)/2 − dz² is −0.11, with z along the axis of Vzz. These counts move charge from anions to cations, so they compare only between sites with like neighbours, and to about 0.03 electron. A positive imbalance makes Vzz more positive, but uneven p orbitals, which aren't counted, often outweigh it.", "At Zr1, Zr2 and Ge, a coarser mesh of k-points may change the gradient by up to a quarter, or by 0.04 × 10²¹ V/m² where it is small."]}, "run_times": {"this_property": ["r²SCAN single point with electric field gradients, 2 runs (9 atoms, spin-polarised): 60 s (1,377 k-points) and 96 s (2,662 k-points) on 16 vCPUs (AMD EPYC).", "r²SCAN single point (9 atoms, 624 k-points, spin-polarised): 2.9 min on 4 vCPUs (AMD EPYC).", "Together these used 53 vCPU-minutes."]}}